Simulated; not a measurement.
{"formula": "Nb2VRh9", "space_group": "P4/mmm", "property": "electric field gradients and quadrupole couplings", "method": {"name": "r²SCAN", "program": "dft", "known_error": "In our tests on 74 crystals, 83 quadrupole couplings of various elements lay typically 10% from the measured ones, and within 25% four times in five, though small ones can be far off."}, "notes": ["The gradients are for atoms at rest. Vzz is the tensor's principal value of largest size. A coupling is the size of eQVzz/h, for the isotope's tabulated quadrupole moment Q (Stone, IAEA, INDC(NDS)-0833, 2021). A site's number counts its element's sites in the structure's order."], "caution": "Some of these results are doubtful; see the notes after them.", "values": {"sites": {"Nb": {"Vzz_1e21_V_per_m2": -0.09, "asymmetry": 0.0, "Vzz_axis": "along c", "isotope": "93Nb", "quadrupole_coupling_size_MHz": 0.688, "highest_NQR_line_MHz": 0.115}, "V": {"Vzz_1e21_V_per_m2": -0.11, "asymmetry": 0.0, "isotope": "51V", "quadrupole_coupling_size_MHz": 0.133, "highest_NQR_line_MHz": 0.029}, "Rh1": {"Vzz_1e21_V_per_m2": -2.73, "asymmetry": 0.0}, "Rh2": {"Vzz_1e21_V_per_m2": -3.17, "asymmetry": 0.15}, "Rh3": {"Vzz_1e21_V_per_m2": -3.44, "asymmetry": 0.0}, "Rh4": {"Vzz_1e21_V_per_m2": -2.93, "asymmetry": 0.07}}}, "structure": {"cell": {"a": 3.837, "c": 11.503}, "sites": [["Nb", "2g", 0, 0, 0.331], ["V", "1a", 0, 0, 0], ["Rh", "1c", 0.5, 0.5, 0], ["Rh", "2e", 0, 0.5, 0.5], ["Rh", "2h", 0.5, 0.5, 0.3311], ["Rh", "4i", 0, 0.5, 0.1605]], "relaxed_in": "r²SCAN", "starting_structure": "a calculated one from the Alexandria database"}, "ground_state": {"method": "r²SCAN", "program": "dft", "energy_above_hull_meV_per_atom": 12, "magnetic_order": "none"}, "notes_on_the_results": {"notes": ["At Nb, a coarser mesh of k-points changes the gradient by 18%.", "By Löwdin's projections, Nb's d orbitals hold 4.11 electrons, and dxy + dx²−y² − (dxz + dyz)/2 − dz² is 0.00, with z along the axis of Vzz. These counts move charge from anions to cations, so they compare only between sites with like neighbours, and to about 0.03 electron. A positive imbalance makes Vzz more positive, but uneven p orbitals, which aren't counted, often outweigh it.", "At V, Rh1, Rh2, Rh3 and Rh4, a coarser mesh of k-points may change the gradient by up to a quarter, or by 0.04 × 10²¹ V/m² where it is small."]}, "run_times": {"this_property": ["r²SCAN single point with electric field gradients (12 atoms, 1,152 k-points): 17 s on 16 vCPUs (Intel Xeon).", "r²SCAN single point with electric field gradients (12 atoms, 486 k-points): 42 s on 4 vCPUs (Intel Xeon).", "r²SCAN single point (12 atoms, 486 k-points): 55 s on 4 vCPUs (Intel Xeon).", "Together these used 11 vCPU-minutes."]}}